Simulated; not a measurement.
{"formula": "Ba2CuMn(P2O7)2", "space_group": "P1", "property": "band gap", "method": {"name": "HSE06, without phonons or spin–orbit coupling", "program": "dft", "known_error": "In our tests on 44 magnetic insulators of 3d metals, HSE06 missed the measured gap, mostly an edge of absorption, by 0.7 eV on average, and was usually too wide."}, "notes": ["Whether the gap is direct is judged in the zone of the magnetic cell, which is twice as large as the crystal's primitive cell and folds its bands.", "Excitations within a partly filled d shell can absorb light far below this gap.", "The remaining notes are on the crystal's structure and ground state.", "r²SCAN binds monovalent Cu in oxides too weakly against divalent Cu and the metal, by about 0.1 eV for each Cu atom in our test against measurement. So it makes Cu₂O unstable against CuO and Cu, though the real one is stable.", "r²SCAN+U can choose the wrong magnetic order, or give one to a crystal that really has none."], "values": {"band_gap_eV": 2.61, "gap_type": "indirect, but nearly direct", "least_direct_gap_eV": 2.63, "sizes_of_the_largest_moments_within_atomic_spheres_μB": {"Mn": 4.17, "Cu": 0.79}}, "structure": {"cell": {"a": 5.323, "b": 7.368, "c": 7.601, "alpha": 102.77, "beta": 91.19, "gamma": 94.49}, "sites": [["Ba", "1a", 0, 0, 0], ["Ba", "1a", 0.4131, 0.5504, 0.8627], ["Cu", "1a", 0.0175, 0.1287, 0.5338], ["Mn", "1a", 0.4037, 0.3915, 0.3359], ["P", "1a", 0.4993, 0.9597, 0.3369], ["P", "1a", 0.5108, 0.041, 0.7166], ["P", "1a", 0.9116, 0.5077, 0.1421], ["P", "1a", 0.9271, 0.5929, 0.535], ["O", "1a", 0.1155, 0.444, 0.5313], ["O", "1a", 0.1335, 0.3852, 0.1252], ["O", "1a", 0.2868, 0.1625, 0.7245], ["O", "1a", 0.2967, 0.1044, 0.3478], ["O", "1a", 0.4395, 0.7937, 0.1872], ["O", "1a", 0.4829, 0.894, 0.5247], ["O", "1a", 0.5009, 0.9324, 0.863], ["O", "1a", 0.6585, 0.509, 0.5463], ["O", "1a", 0.6614, 0.3894, 0.1301], ["O", "1a", 0.7634, 0.0599, 0.3359], ["O", "1a", 0.7642, 0.1563, 0.721], ["O", "1a", 0.9219, 0.6282, 0.0048], ["O", "1a", 0.9415, 0.6473, 0.3388], ["O", "1a", 0.9991, 0.7689, 0.6729]], "relaxed_in": "r²SCAN+U (U = 1.7 eV on Mn)", "starting_structure": "a calculated one from the Materials Project"}, "ground_state": {"method": "r²SCAN+U", "program": "dft", "energy_above_hull_meV_per_atom": 5, "band_gap_eV": 0.68, "magnetic_order": "antiferromagnetic"}, "run_times": {"this_property": ["HSE06 single point with band energies (44 atoms, 3×3×3 k-mesh, bands at 3 k-points, spin-polarised): 18 min on 32 vCPUs (AMD EPYC)."]}}